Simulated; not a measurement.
{"formula": "RuSb2", "space_group": "Pnnm", "property": "sound speeds, the Debye temperature, and rough estimates of the thermal conductivity", "method": {"name": "Christoffel's equation for sound, starting from the crystal as relaxed in BEEF-vdW", "program": "VASP 6.6.1", "run_in": "BEEF-vdW", "by_quantity": ["Debye temperature, longitudinal speed of sound, transverse speed of sound: BEEF-vdW, from the elastic constants"], "in_general": "The elastic constants, from strained cells in the ground state's own method, give the speeds and the Debye temperature. Cahill's model gives the conductivity of a glass, and Slack's formula a rough one for the crystal, with no scattering calculated and the anharmonicity guessed from Poisson's ratio. In our test on 51 measured crystals, with r²SCAN's elastic constants, Slack's was typically off by a factor of 2.6, either way. The ground state's own program gives the stresses. Our own scripts fit the elastic constants to them, and apply the published formulas."}, "values": {"longitudinal_sound_speed_of_a_polycrystal_in_km/s": 4.88, "shear_sound_speed_of_a_polycrystal_in_km/s": 2.93, "Debye_mean_of_the_sound_speeds_in_km/s": 3.2, "highest_sound_speed_in_any_direction_in_km/s": 5.51, "lowest_sound_speed_in_any_direction_in_km/s": 2.2, "acoustic_impedance_of_a_polycrystal_in_MRayl": 41.8, "Debye_temperature_from_the_elastic_constants_in_K": 339, "least_lattice_thermal_conductivity_at_300_K_by_Cahill's_model_in_W/(m_K)": 0.7, "lattice_thermal_conductivity_at_300_K_by_Slack's_formula_in_W/(m_K)": 22.3}, "structure": {"cell": {"a": 6.054, "b": 6.797, "c": 3.244}, "sites": [["Ru", "2a", 0, 0, 0], ["Sb", "4g", 0.182, 0.3579, 0]], "relaxed_in": "BEEF-vdW", "starting_structure": "a measured one from the Crystallography Open Database"}, "notes_on_the_results": {"notes": ["Sound, from the elastic constants by VASP's BEEF-vdW: in a polycrystal 4.88 km/s lengthwise and 2.93 in shear, from a bulk modulus of 106 GPa, a shear modulus of 73.4 GPa and a density of 8.57 g/cm³. Its acoustic impedance is 41.8 MRayl.", "The three waves' speeds in km/s are 4.96, 3.48 and 3.14 along a; 5.40, 3.48 and 2.20 along b; 4.57, 3.14 and 2.20 along c. Over all directions they range from 2.20 to 5.51.", "Debye temperature: 339 K, from a mean speed of 3.20 km/s, which is over the single crystal's directions and weights the slowest waves most.", "Cahill's model gives 0.70 W/(m K) at 300 K for the conductivity that its lattice would have as a glass, which is roughly the least that it could have.", "Slack's formula gives 22 W/(m K) at 300 K, for 6 atoms in the primitive cell and a Grüneisen parameter of 1.36, which is only guessed from Poisson's ratio, 0.22. No scattering of phonons was calculated."]}, "run_times": {"this_calculation": ["The learned potential PET-OMat, finite-difference Hessian to precondition DFT's relaxation, 6 runs (6 atoms): 7 to 11 s each on 4 vCPUs, summing to 54 s.", "VASP, BEEF-vdW relaxation in a fixed cell for the elastic constants, 6 runs (6 atoms, 2,310 k-points): from 9.5 min (2 steps) to 30 min (3 steps) on 16 vCPUs, summing to 2.0 h.", "Together these used 32 vCPU-hours."]}}